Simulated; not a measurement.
{"formula": "RbLiCl2", "space_group": "Cmcm", "property": "orbital make-up of the electronic states", "method": {"name": "r²SCAN+rVV10, with Löwdin's projections of the states", "program": "our DFT code", "known_error": "In our tests on 61 crystals, our DFT code and VASP agreed within 0.05 eV on a centre and 1 point on a share nine times in ten, but another choice of orbitals often changes a share by 10 to 60% of itself, and typically moves a centre by 0.1 eV, or by 0.3 for an early metal's d and 0.7 for a metal's p."}, "notes": ["Our DFT code projects the states on free atoms' orbitals, made orthogonal by Löwdin's method, and our own script averages over energy, so counts and shares are approximate.", "A shell's centre is the mean energy of the middle 80% of its filled states, over all its element's atoms, and its marks are the means around their 10% and 90% points. Its count includes its share of the bonds, so a formally empty shell has one too.", "Energies are from the valence-band top, and states are counted down to −17 eV. A shell may have gaps between its marks, so its centre is a mean and needn't be a level. Weight in a distant band can pull a mark far out, and the centre too.", "The shares of the highest filled and the lowest empty state are means over any states that are degenerate with them. Those within 0.3 eV can differ, since a flatter band nearby can outweigh that state.", "These states are calculated without spin–orbit coupling, which would split Rb 4p.", "The remaining notes are on the crystal's structure and ground state.", "The gap of a halide in r²SCAN+rVV10 is typically 25 to 35% too narrow, by our tests."], "caution": "Some of these results are doubtful; see the notes after them.", "structure": {"cell": {"a": 4.09, "b": 14.351, "c": 7.098}, "sites": [["Rb", "4c", 0, 0.3705, 0.25], ["Li", "4c", 0, 0.1046, 0.25], ["Cl", "4a", 0, 0, 0], ["Cl", "4c", 0, 0.6907, 0.25]], "relaxed_in": "r²SCAN+rVV10", "starting_structure": "a calculated one from the Materials Project"}, "values": {"filled_shells": {"Rb 4p": {"electrons_per_atom": 6.0, "centre_eV": -8.32, "lower_mark_eV": -8.5, "upper_mark_eV": -8.2}, "Cl 3p": {"electrons_per_atom": 5.8, "centre_eV": -0.85, "lower_mark_eV": -1.7, "upper_mark_eV": -0.3}}, "shares_within_0.3_eV_of_the_valence_band_top_percent": {"Cl 3p": 99, "the rest": 1}, "shares_within_0.3_eV_of_the_conduction_band_bottom_percent": {"Cl 3p": 2, "the rest": 98}, "shares_of_the_highest_filled_state_percent": {"Cl 3p": 99, "the rest": 1}, "shares_of_the_lowest_empty_state_percent": {"the rest": 100}}, "ground_state": {"method": "r²SCAN+rVV10", "program": "our DFT code", "energy_above_hull_meV_per_atom": 0, "magnetic_order": "none"}, "notes_on_the_results": {"notes": ["The highest energy at which Rb 4p holds most of the states is −8.20 eV, and the next band begins 6.00 eV above that.", "The rest of the states lies in shells that aren't named, such as most elements' outer s, or in no orbital, as between the atoms. At the conduction-band bottom it is so large that the named shells are a poor description. Most metals' empty p shells aren't projected on, so their neighbours' counts and shares take in part of that weight."]}, "run_times": {"this_property": ["Our DFT code, r²SCAN+rVV10 single point with density of states (8 atoms, 196 k-points, 1,568-point k-mesh for the density of states): 13 s on 16 vCPUs (AMD EPYC)."]}}